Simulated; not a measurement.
{"formula": "RuSeS", "space_group": "P2_13", "property": "band gap under pressure", "method": {"name": "r²SCAN, from cells of slightly less and more volume with the shape and atoms relaxed, at 0 K", "program": "dft", "known_error": "In our tests of r²SCAN on nine mostly stiff crystals without moments, the gap's dE/d ln V was on average 1.0 eV from the measured one and its dE/dP 7 meV per GPa, though a soft crystal's error per GPa can be many times that."}, "caution": "Some of these results are doubtful; see the notes after them.", "values": {"gap_slope_with_pressure_meV_per_GPa": -4.8, "gap_slope_with_log_volume_eV": 0.78, "least_direct_gap_slope_with_log_volume_eV": -0.2, "hydrostatic_bulk_modulus_GPa": 164}, "structure": {"cell": {"a": 5.804}, "sites": [["Ru", "4a", 0.008, 0.008, 0.008], ["Se", "4a", 0.3821, 0.3821, 0.3821], ["S", "4a", 0.6151, 0.6151, 0.6151]], "relaxed_in": "r²SCAN", "starting_structure": "a calculated one from the Materials Project"}, "ground_state": {"method": "r²SCAN", "program": "dft", "energy_above_hull_meV_per_atom": 18, "band_gap_eV": 0.65, "magnetic_order": "none"}, "notes_on_the_results": {"notes": ["With 2% less and more volume (steps of 0.02 in ln V), and the shape and atoms relaxed, the pressure changes by +3.45 and −3.12 GPa, which is a bulk modulus of 164 GPa.", "The r²SCAN gap changes by −15 meV when squeezed and by +16 meV when stretched, so dE/d ln V is 0.78 eV and dE/dP is −4.8 meV per GPa.", "The least direct gap changes by +5 meV when squeezed and by −3 meV when stretched, so its dE/d ln V is −0.20 eV and its dE/dP is 1.2 meV per GPa.", "A slope of under 1 eV in the volume is within the method's error, so even its sign is unsure.", "The remaining notes are on the crystal's structure and ground state.", "At its size, the gap in r²SCAN is typically 20 to 40% too narrow, by our tests, and can be under half the real one."]}, "run_times": {"this_property": ["r²SCAN relaxation in a fixed cell, 3 runs (12 atoms, 250 k-points): from 7 s (1 step) to 12 s (3 steps) on 16 vCPUs (AMD EPYC), summing to 29 s.", "r²SCAN single point with band energies, 3 runs (12 atoms, bands at 32 k-points): from 16 s to 17 s (both of those: 108 k-points) on 4 vCPUs (AMD EPYC), summing to 50 s.", "Together these used 11 vCPU-minutes."]}}